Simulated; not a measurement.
{"formula": "ZnCrIrO6", "space_group": "P4_2nm", "property": "a calculation that gave no result", "of": {"calculation": "the phonons' Boltzmann equation", "settings": {"functional": "r2SCAN", "temperature": 300, "grain": 100}}, "method": {"name": "the phonons' Boltzmann equation, for the crystal as relaxed in r²SCAN", "program": "dft"}, "notes": ["The remaining notes are on the crystal's structure and ground state.", "Without a U, r²SCAN can turn an insulating oxide or halide with moments into a metal.", "The magnetic orders were compared without spin–orbit coupling, which is strong on Ir, and can change which is lowest.", "r²SCAN can give a metal moments that are too large, or that the real one lacks, and can choose the wrong order."], "structure": {"cell": {"a": 4.518, "c": 8.999}, "sites": [["Zn", "2a", 0, 0, 0], ["Cr", "2a", 0, 0, 0.3303], ["Ir", "2a", 0, 0, 0.6675], ["O", "4c", 0.1858, 0.1858, 0.4971], ["O", "4c", 0.2072, 0.2072, 0.822], ["O", "4c", 0.2025, 0.2025, 0.1739]], "relaxed_in": "r²SCAN", "starting_structure": "a calculated one from the Alexandria database"}, "ground_state": {"method": "r²SCAN", "program": "dft", "energy_above_hull_meV_per_atom": 135, "magnetic_order": "antiferromagnetic"}, "notes_on_the_results": {"notes": ["The conductivity isn't settled, since in 2 of the first 2 pairs of displaced supercells the electrons settled with other magnetic moments than the crystal's at rest. The supercells have other k-points and another smearing than the ground state, which can change a metal's moments too.", "The remaining notes are on the crystal's structure and ground state.", "Spin–orbit coupling takes the ground state's density of states at the Fermi level from 0.12 to 0.20 per eV per atom."]}, "run_times": {"this_calculation": ["Drawing of randomly displaced supercells: 4 s on 4 vCPUs (AMD EPYC).", "r²SCAN single point, 4 runs (spin-polarised): from 2.7 min (108 atoms, 18 k-points) to 7.2 min (180 atoms, 12 k-points) on 16 vCPUs (AMD EPYC), summing to 20 min.", "Together these used 5.3 vCPU-hours."]}}